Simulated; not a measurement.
{"formula": "LaRhIrAs2", "space_group": "P4/nmm", "property": "plasma frequency and Fermi velocity", "method": {"name": "r²SCAN", "program": "The DFT code and BoltzTraP2 26.3.1", "known_error": "In our tests on 28 metals, its plasma frequencies missed the measured ones by 13% in the median and were mostly too high, most of all in the magnets Fe and FeSn, at 1.7 and 2.6 times the measured."}, "notes": ["BoltzTraP2 interpolated the bands from 162 irreducible k-points. The sums over the Fermi surface are at 300 K, without spin–orbit coupling. The plasma frequency is Drude's, unscreened. All electrons are taken to have one mean free path λ, which isn't calculated. Correlations that make electrons heavier are left out.", "These are the figures of the magnetic order that is given, and can change much with that order.", "The remaining notes are on the crystal's structure and ground state.", "The magnetic orders were compared without spin–orbit coupling, which is strong on Rh, and can change which is lowest."], "caution": "The crystal's structure or ground state is in some doubt; see the notes after the results.", "structure": {"origin_choice": 2, "cell": {"a": 4.379, "c": 9.793}, "sites": [["La", "2c", 0.25, 0.25, 0.2555], ["Rh", "2a", 0.75, 0.25, 0], ["Ir", "2c", 0.25, 0.25, 0.6141], ["As", "2b", 0.75, 0.25, 0.5], ["As", "2c", 0.25, 0.25, 0.8673]], "relaxed_in": "r²SCAN", "starting_structure": "a calculated one from the Open Quantum Materials Database"}, "values": {"plasma_frequency_eV": 3.24, "rms_fermi_velocity_1e5_m_per_s": 3.66, "resistivity_times_mean_free_path_1e-16_ohm_m2": 18.8, "lowest_plasma_frequency_eV": 1.9, "highest_plasma_frequency_eV": 3.74, "resistivity_times_mean_free_path_along_best_axis_1e-16_ohm_m2": 14.3, "resistivity_times_mean_free_path_along_worst_axis_1e-16_ohm_m2": 50.2}, "ground_state": {"method": "r²SCAN", "program": "dft", "energy_above_hull_meV_per_atom": 0, "magnetic_order": "antiferromagnetic", "kind_of_order_is_decided_in_this_method": false}, "notes_on_the_results": {"notes": ["The plasma frequency is 3.74 eV in the ab plane and 1.90 along c, with a root mean square of 3.24. On their own k-mesh, these sums have 0.56 states per eV and atom at the Fermi level.", "The resistivity times λ is 14.3 × 10⁻¹⁶ Ω m² in the ab plane and 50.2 along c, with a harmonic mean of 18.8.", "The remaining notes are on the crystal's structure and ground state.", "The magnetic order is undecided, since the lowest states are too close to rank with confidence. DFT often gives a metal weak moments that the real one lacks, so this one's may not be real."]}, "run_times": {"this_property": ["r²SCAN single point with band energies, 5 runs (20 atoms, 256 k-points, spin-polarised): from 39 s (bands at 40 k-points) to 2.6 min (bands at 320 k-points) on 16 vCPUs (AMD EPYC), summing to 7.8 min.", "BoltzTraP2, band interpolation and Boltzmann transport, 3 runs (20 atoms): from 5 s (22 bands, 40 irreducible k-points) to 7 s (24 bands, 162 irreducible k-points) on 4 vCPUs (AMD EPYC), summing to 18 s.", "Together these used 2.1 vCPU-hours."]}}